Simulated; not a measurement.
{"formula": "MoP2O8", "space_group": "P2_12_12", "property": "Pockels effect", "method": {"name": "r²SCAN perturbation theory for χ⁽²⁾, the Raman tensors and the Born charges, and r²SCAN+rVV10 finite displacements for the vibrations at Γ, in a clamped cell at 0 K and at low optical frequency", "program": "The DFT code, with our own scripts for combining those by Veithen, Gonze and Ghosez's formula", "known_error": "In our tests on ten bulk crystals with gaps over 1.5 eV in r²SCAN, a main entry was typically 16% from the measured one and 0.6 to 1.3 times it, but three or four times off against films of AlN and GaN, and other entries were rougher."}, "notes": ["r is in Voigt's notation, with x, y and z along a, b and c. Symmetry gives the entries that aren't listed, and all change sign in the inverted crystal.", "Each largest value is over all polarisations of the light and directions of the field. The field's sense, which isn't given, is the one that makes r positive, and its parts' signs follow that.", "A field E changes the refractive index n by −n³rE/2.", "A direction in square brackets is a lattice vector's.", "The remaining notes are on the crystal's structure and ground state.", "In a wide-gap oxide of Ti, V, Nb, Ta, Mo or W, the gap in r²SCAN+rVV10 is typically 0 to 15% below the measured edge of absorption, by our tests."], "structure": {"cell": {"a": 4.89, "b": 7.315, "c": 7.616}, "sites": [["Mo", "2a", 0, 0, 0.2112], ["P", "4c", 0.2434, 0.8875, 0.6406], ["O", "2a", 0, 0, 0.7256], ["O", "2b", 0, 0.5, 0.2941], ["O", "4c", 0.2144, 0.8886, 0.0766], ["O", "4c", 0.2214, 0.8792, 0.4466], ["O", "4c", 0.2515, 0.2079, 0.2644]], "relaxed_in": "r²SCAN+rVV10", "starting_structure": "a calculated one from the Alexandria database"}, "values": {"largest_r_pm_per_V": 1.57, "largest_n3r_pm_per_V": 7.71, "largest_n3r_over_the_permittivity_along_the_field_pm_per_V": 1.08, "of_the_largest_r": {"light_polarised": "at θ = 45° from z and φ = 0° from x", "field": "along b", "electrons_part_pm_per_V": 0.43, "ions_part_pm_per_V": 1.14, "clamped_permittivity_along_the_field": 8.15, "vibrations_that_give_most": [{"frequency_cm-1": 259, "part_pm_per_V": 1.04, "kinetic_energy": "72% on O, 17% on Mo and 12% on P"}, {"frequency_cm-1": 250, "part_pm_per_V": -0.53, "kinetic_energy": "76% on O and 17% on Mo"}, {"frequency_cm-1": 310, "part_pm_per_V": 0.44, "kinetic_energy": "89% on O"}]}, "of_the_largest_n3r_over_the_permittivity": {"light_polarised": "along [111]", "field": "at θ = 55° from z and φ = 29° from x", "refractive_index": 1.723, "r_pm_per_V": 1.31, "electrons_part_pm_per_V": 0.45, "ions_part_pm_per_V": 0.86, "clamped_permittivity_along_the_field": 6.18, "vibrations_that_give_most": [{"frequency_cm-1": 267, "part_pm_per_V": 0.5, "kinetic_energy": "65% on O and 30% on Mo"}, {"frequency_cm-1": 259, "part_pm_per_V": 0.23, "kinetic_energy": "72% on O, 17% on Mo and 12% on P"}]}, "r_pm_per_V": {"r52": -1.57, "r41": -1.41, "r63": -0.42}, "electrons_parts_pm_per_V": {"r52": -0.43, "r41": -0.4, "r63": -0.39}, "ions_parts_pm_per_V": {"r52": -1.14, "r41": -1.01, "r63": -0.03}, "refractive_indices_for_light_polarised": {"along a": 1.712, "along b": 1.771, "along c": 1.686}}, "ground_state": {"method": "r²SCAN+rVV10", "program": "dft", "energy_above_hull_meV_per_atom": 0, "magnetic_order": "none"}, "notes_on_the_results": {"notes": ["The electrons' response keeps r²SCAN's own gap, which is about 4.0 eV on its k-mesh, though a mesh can miss the band edges. The cell is clamped, as above its acoustic resonances, so the part that a piezoelectric strain adds is left out.", "The product n³r is largest for about the same light and field as r."]}, "run_times": {"this_property": ["r²SCAN DFPT Raman tensors and χ⁽²⁾ with their ground state (22 atoms, 24 k-points, 60-point k-mesh for the density and further k-points of its own for the field's response): 4.2 min on 16 vCPUs (Intel Xeon).", "r²SCAN+rVV10 finite-difference Γ-point phonons with their ground state (22 atoms, 54 k-points): 1.8 min on 16 vCPUs (AMD EPYC).", "r²SCAN DFPT permittivity and Born charges with their ground state (22 atoms, 54 k-points, further k-points of its own for the field's response): 11 s on 16 vCPUs (AMD EPYC).", "Together these used 97 vCPU-minutes."]}}